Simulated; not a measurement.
{"formula": "Zn4SeS3", "space_group": "P-43m", "property": "a dopant's or impurity's charge states, levels and formation energy", "of": {"defect": "interstitial Mo"}, "series": ["Guests between the atoms in Zn4SeS3 (P-43m)", "Mo between the atoms in different crystals"], "results": {"r²SCAN": {"method": {"name": "r²SCAN supercell at one k-point, searched from several starting structures in PBEsol, corrected for its size, and set against HSE06's band edges, with the energies of the states that are stable or nearly so from a larger supercell of 96 atoms", "program": "VASP 6.6.1 for the supercells and the alignment of the band edges, and our DFT code for the host's permittivities, gap in HSE06 and competing phases, with our own scripts for the search, the relaxations and the size correction", "known_error": "As it's run here, against 10 measured levels of interstitials (all in Si or Ge), this method was 0.08 eV off on average, or 7% of the gap (18% at worst), where guessing mid-gap is 27% off. Any that it didn't find in the gap (2) count as at its edge. That passed our mark. As it's run here, against 33 measured levels of 4d and 5d metals on a site (21 in Si or Ge), this method was 0.18 eV off on average, or 14% of the gap (35% at worst), and mostly too high, where guessing mid-gap is 26% off. Any that it didn't find in the gap (5) count as at its edge. That passed our mark. The tests of the method as it's run here weren't blind: the calculation, and our rules for which values count, were refined after results on those cases had been seen, though nothing was fitted to them. Formation energies were checked only for 8 interstitial 3d metals in Si, and were 0.43 eV (16%) from measured ones on average, and mostly too low.", "formation_energies": "They are VASP's, all lowered by 0.09 eV, which is our DFT code's difference from it on single points at a charge of +2, each with its own elements. That is because VASP's PAW files here are lighter."}, "values": {"host_band_gap_in_HSE06_eV": 3.03, "stable_charges": [3, 2, 1, 0, -1], "transition_levels": [{"charges": "+3/+2", "above_valence_band_eV": 0.8, "below_conduction_band_eV": 2.24}, {"charges": "+2/+1", "above_valence_band_eV": 1.58, "below_conduction_band_eV": 1.45}, {"charges": "+1/0", "above_valence_band_eV": 2.43, "below_conduction_band_eV": 0.6}, {"charges": "0/-1", "above_valence_band_eV": 2.91, "below_conduction_band_eV": 0.12}], "formation_energy_with_fermi_level_at_valence_band_top_eV": {"+4": 1.16, "+3": 0.22, "+2": 1.01, "+1": 2.59, "0": 5.03, "-1": 7.93, "-2": 11.45}, "formation_energy_with_fermi_level_in_mid_gap_eV": 4.05, "growth_for_these_energies": {"favours_the_defect": "most", "chemical_potentials_from_elements_at_0_K_eV": {"Mo": 0.0}, "in_equilibrium_with": ["elemental Mo"]}, "unpaired_electrons": {"+3": 3, "+2": 2, "+1": 1, "0": 0, "-1": 3}, "capture_of_a_carrier": {"charge_before": 1, "captures": "hole", "zero_phonon_line_eV": 1.58, "relaxation_energy_eV": 0.31, "mean_phonon_energy_meV": 27, "huang_rhys_factor": 11.5, "classical_barrier_to_nonradiative_capture_eV": 1.27, "emission_peak_if_radiative_eV": 1.27, "emission_width_at_300_K_eV": 0.31}}, "bader_charges": {"method": "Bader's partition of r²SCAN's density in our DFT code, on VASP's structures and spins, in units of e. They are usually much smaller than formal charges.", "by_the_cell's_charge": {"+3": {"guest": 1.28, "nearest_neighbours": [{"element": "Zn", "count": 4, "mean_charge": 0.93, "in_the_perfect_crystal": 0.93}, {"element": "Se", "count": 2, "mean_charge": -0.79, "in_the_perfect_crystal": -0.84}, {"element": "S", "count": 4, "mean_charge": -0.94, "in_the_perfect_crystal": -0.97}]}, "+2": {"guest": 0.99, "nearest_neighbours": [{"element": "Zn", "count": 4, "mean_charge": 0.92, "in_the_perfect_crystal": 0.93}, {"element": "Se", "count": 2, "mean_charge": -0.82, "in_the_perfect_crystal": -0.84}, {"element": "S", "count": 4, "mean_charge": -0.96, "in_the_perfect_crystal": -0.97}]}, "+1": {"guest": 0.72, "nearest_neighbours": [{"element": "Zn", "count": 4, "mean_charge": 0.89, "in_the_perfect_crystal": 0.93}, {"element": "Se", "count": 2, "mean_charge": -0.85, "in_the_perfect_crystal": -0.84}, {"element": "S", "count": 4, "mean_charge": -0.98, "in_the_perfect_crystal": -0.97}]}, "0": {"guest": 0.49, "nearest_neighbours": [{"element": "Zn", "count": 4, "mean_charge": 0.85, "in_the_perfect_crystal": 0.93}, {"element": "Se", "count": 2, "mean_charge": -0.86, "in_the_perfect_crystal": -0.84}, {"element": "S", "count": 4, "mean_charge": -1.0, "in_the_perfect_crystal": -0.97}]}, "−1": {"guest": 0.61, "nearest_neighbours": [{"element": "Zn", "count": 4, "mean_charge": 0.69, "in_the_perfect_crystal": 0.93}, {"element": "Se", "count": 1, "mean_charge": -0.86, "in_the_perfect_crystal": -0.84}, {"element": "S", "count": 3, "mean_charge": -1.02, "in_the_perfect_crystal": -0.97}]}}}, "second_code": {"method": "Our DFT code repeated the stable states in r²SCAN as single points on VASP's structures and spins, with its own PAW files and its own energies of the elements. It then searched each for a lower electronic state, with the spin free and the atoms held. The structures, the band edges, any change in a larger supercell and any hydrogen-like estimate are taken from the first calculation, so those aren't checked.", "levels_above_valence_band": {"(+3/+2)": {"VASP_eV": 0.8, "dft_eV": 0.81, "difference_as_percent_of_the_gap": 0.3}, "(+2/+1)": {"VASP_eV": 1.58, "dft_eV": 1.6, "difference_as_percent_of_the_gap": 0.7}, "(+1/0)": {"VASP_eV": 2.43, "dft_eV": 2.45, "difference_as_percent_of_the_gap": 0.5}, "(0/−1)": {"VASP_eV": 2.91, "dft_eV": 2.92, "difference_as_percent_of_the_gap": 0.5}}, "formation_energy_from_the_elements_in_mid_gap": {"VASP_eV": 4.13, "dft_eV": 4.05, "difference_as_percent": -2.1}, "search_by_charge": {"+3": "It found no state more than 0.05 eV lower.", "+2": "It found no state more than 0.05 eV lower.", "+1": "It found no state more than 0.05 eV lower.", "0": "It found no state more than 0.05 eV lower.", "−1": "It found no state more than 0.05 eV lower."}}, "g0w0": {"method": "Our DFT code ran G₀W₀ from r²SCAN, without spin–orbit coupling, on the host's own cell, with a k-mesh of 3×3×3, and on the defect's closed shells, with the supercell's 48 sites and one k-point. A closed shell's quasiparticle gives the level with the atoms held, and our own code corrects that for the cell's size, taking its charge as a point. VASP's energy of the relaxation that follows is added where an electron leaves, and subtracted where one arrives. A level that takes several electrons at once is the mean of its steps. These levels weren't converged in the cell's size or checked against measurements, and a d or f level can depend strongly on the functional from which G₀W₀ starts.", "host's_gap_eV": 3.4, "levels": {"(+1/0)": {"r²SCAN's_level_as_percent_of_HSE06's_gap": 80, "G₀W₀'s_level_above_its_valence_band_eV": 2.73, "as_percent_of_its_gap": 80, "steps": [{"from_charge": 0, "to_charge": 1, "G₀W₀'s_level_with_the_atoms_held_eV": 2.47, "r²SCAN's_relaxation_energy_eV": 0.29, "change_in_a_larger_supercell_eV": -0.02}]}}}}, "HSE06": {"method": {"name": "HSE06 supercell at one k-point, with the atoms relaxed from where r²SCAN left them after a search in PBEsol, and corrected for its size, with r²SCAN's changes of energy in a larger supercell of 96 atoms", "program": "Our DFT code, after the semilocal runs in VASP 6.6.1, with our own scripts for the search, the relaxations and the size correction", "known_error": "As it's run here, against 9 measured levels of interstitials (all in Si or Ge), this method was 0.13 eV off on average, or 12% of the gap (28% at worst), where guessing mid-gap is 26% off. Any that it didn't find in the gap (2) count as at its edge. That missed our pass mark, since it lacked over a fifth of the levels. It gave no value for 1 more. As it's run here, against 33 measured levels of 4d and 5d metals on a site (21 in Si or Ge), this method was 0.12 eV off on average, or 10% of the gap (32% at worst), and mostly too high, where guessing mid-gap is 26% off. Any that it didn't find in the gap (6) count as at its edge. That passed our mark. The tests of the method as it's run here weren't blind: the calculation, and our rules for which values count, were refined after results on those cases had been seen, though nothing was fitted to them."}, "values": {"host_band_gap_eV": 3.03, "stable_charges": [3, 2, 1, 0], "transition_levels": [{"charges": "+3/+2", "above_valence_band_eV": 0.73, "below_conduction_band_eV": 2.3}, {"charges": "+2/+1", "above_valence_band_eV": 1.63, "below_conduction_band_eV": 1.41}, {"charges": "+1/0", "above_valence_band_eV": 2.55, "below_conduction_band_eV": 0.49}], "capture_of_a_carrier": {"charge_before": 1, "captures": "hole", "zero_phonon_line_eV": 1.63, "relaxation_energy_eV": 0.3, "mean_phonon_energy_meV": 28, "huang_rhys_factor": 10.7, "classical_barrier_to_nonradiative_capture_eV": 1.48, "emission_peak_if_radiative_eV": 1.33, "emission_width_at_300_K_eV": 0.31}}}, "DD-RSH-CAM": {"method": {"name": "DD-RSH-CAM supercell at one k-point, with the atoms relaxed from where r²SCAN left them after a search in PBEsol, and corrected for its size, with r²SCAN's changes of energy in a larger supercell of 96 atoms", "program": "Our DFT code, after the semilocal runs in VASP 6.6.1, with our own scripts for the search, the relaxations and the size correction", "known_error": "As it's run here, against 9 measured levels of interstitials (all in Si or Ge), this method was 0.23 eV off on average, or 20% of the gap (54% at worst), and mostly too high, where guessing mid-gap is 26% off. Any that it didn't find in the gap (2) count as at its edge. That missed our pass mark, since it lacked over a fifth of the levels. It gave no value for 1 more. As it's run here, against 31 measured levels of 4d and 5d metals on a site (21 in Si or Ge), this method was 0.17 eV off on average, or 13% of the gap (32% at worst), and mostly too high, where guessing mid-gap is 25% off. Any that it didn't find in the gap (6) count as at its edge. That passed our mark. It gave no value for 2 more. The tests of the method as it's run here weren't blind: the calculation, and our rules for which values count, were refined after results on those cases had been seen, though nothing was fitted to them."}, "values": {"host_band_gap_eV": 3.71, "stable_charges": [3, 2, 1, 0, -1], "transition_levels": [{"charges": "+3/+2", "above_valence_band_eV": 1.17, "below_conduction_band_eV": 2.53}, {"charges": "+2/+1", "above_valence_band_eV": 2.1, "below_conduction_band_eV": 1.61}, {"charges": "+1/0", "above_valence_band_eV": 3.06, "below_conduction_band_eV": 0.65}, {"charges": "0/-1", "above_valence_band_eV": 3.69, "below_conduction_band_eV": 0.01}], "capture_of_a_carrier": {"charge_before": 1, "captures": "hole", "zero_phonon_line_eV": 2.1, "relaxation_energy_eV": 0.31, "mean_phonon_energy_meV": 29, "huang_rhys_factor": 10.9, "classical_barrier_to_nonradiative_capture_eV": 2.55, "emission_peak_if_radiative_eV": 1.78, "emission_width_at_300_K_eV": 0.31}}}}, "agreement": "The functionals r²SCAN, HSE06 and DD-RSH-CAM agree that this defect can turn positive (a donor level), but not on whether it can also turn negative (an acceptor level): in r²SCAN and DD-RSH-CAM it is stable at a charge of +3, +2, +1, 0 and −1; in HSE06 at +3, +2, +1 and 0. A level counts here however deep it is, and needn't dope the crystal. Of the levels that can be compared, (+3/+2) differs most: r²SCAN, HSE06 and DD-RSH-CAM put it 26%, 24% and 32% of the way up their gaps, and differ by 8% of the gap. These results aren't independent: the hybrids start from r²SCAN's structures and spins, or from each other's, and try no other charge, and r²SCAN takes HSE06's band edges.", "formation_energy_from_the_elements_in_mid_gap": {"about": "The guest comes from its element at 0 K, and any atom that it replaces returns to its own, so no compound limits their chemical potentials. The Fermi level is in the middle of HSE06's gap, and each method has its own lowest charge there. The elements have r²SCAN's structures and magnetic orders in each method, but for weak moments and moves worth under 0.05 eV, and any change that r²SCAN found in a larger supercell is added in each. Unless it's noted otherwise, the r²SCAN and rev-vdW-DF2 values are VASP's, shifted by our DFT code's difference from it on single points in r²SCAN. The HSE06 value comes from the same code and supercells as its levels, with no dispersion forces. The rev-vdW-DF2 value comes from single points in VASP on r²SCAN's structures and spins, at each charge within 0.5 eV of the lowest in r²SCAN. HSE06's and rev-vdW-DF2's formation energies haven't been checked against measurements. The charge in mid-gap is +2 in r²SCAN, +2 in HSE06, +1 in rev-vdW-DF2. HSE06's value rests on elemental Mo, and a hybrid is poorly suited to a metal with partly filled d bands.", "r²SCAN": {"program": "VASP, shifted towards our DFT code", "charge": 2, "energy_eV": 4.05}, "HSE06": {"program": "our DFT code", "charge": 2, "energy_eV": 3.84, "by_charge_with_fermi_level_at_valence_band_top_eV": {"+3": 0.07, "+2": 0.8, "+1": 2.43, "0": 4.98}}, "rev-vdW-DF2": {"program": "VASP, shifted towards our DFT code", "charge": 1, "energy_eV": 4.26}, "agreement": {"on_the_sign": "they agree", "spread_eV": 0.42, "spread_as_percent_of_the_mean_size": 10}}, "explaining_quantities": {"about": "These are for the first supercell, and the charges that came out stable, except those whose energy is only an estimate. Each functional relaxes from the last one's structure, and stops once it's predicted to gain under 8 meV more (16 in r²SCAN, after its first step), so distances may be a few hundredths of an Å off its own minimum, or still the last one's. One k-point can split bonds that should be equal, by as much as 6% for a soft centre in a narrow gap, and so a splitting of that size doesn't show a real distortion. A guest's move off its site may be false too. Orbitals are Kohn–Sham ones at the supercell's one k-point, which misses the band edges, and count from that functional's own valence-band top with no correction for the cell's charge, so they aren't transition levels. The nearest atoms needn't all be bonded.", "host_band_edges_on_r²SCAN's_structure_with_the_mean_potentials_aligned": {"r²SCAN": {"valence_band_top_eV": 0.0, "conduction_band_bottom_eV": 2.4}, "HSE06": {"valence_band_top_eV": -0.42, "conduction_band_bottom_eV": 2.62}}, "host_static_permittivity_in_r²SCAN_principal_values": [8.8, 8.8, 8.8], "r²SCAN": {"moments_and_shares": "within VASP's atomic spheres", "by_charge": {"+3": {"nearest_atoms_Å": {"S": [2.61, 2.61, 2.62, 2.62], "Se": [2.7, 2.7], "Zn": [2.73, 2.73, 2.74, 2.74]}, "largest_move_of_a_host_atom_Å": 0.36, "the_cell's_moment_μB": 3, "moment_on_the_guest_μB": 2.37, "highest_filled_orbital": {"eV": -0.36, "percent_on_the_guest": 35}, "lowest_empty_orbital": {"eV": 1.42, "percent_on_the_guest": 77}}, "+2": {"nearest_atoms_Å": {"S": [2.65, 2.67, 2.67, 2.7], "Zn": [2.65, 2.65, 2.71, 2.71], "Se": [2.69, 2.69]}, "largest_move_of_a_host_atom_Å": 0.32, "the_cell's_moment_μB": 2, "moment_on_the_guest_μB": 1.57, "highest_filled_orbital": {"eV": 1.11, "percent_on_the_guest": 75}, "lowest_empty_orbital": {"eV": 1.88, "percent_on_the_guest": 74}}, "+1": {"nearest_atoms_Å": {"Zn": [2.61, 2.63, 2.63, 2.63], "S": [2.65, 2.67, 2.74, 2.75], "Se": [2.74, 2.76]}, "largest_move_of_a_host_atom_Å": 0.25, "the_cell's_moment_μB": 1, "moment_on_the_guest_μB": 0.78, "highest_filled_orbital": {"eV": 1.61, "percent_on_the_guest": 72}, "lowest_empty_orbital": {"eV": 2.35, "percent_on_the_guest": 73}}, "0": {"nearest_atoms_Å": {"Zn": [2.56, 2.57, 2.57, 2.58], "S": [2.73, 2.73, 2.73, 2.74], "Se": [2.8, 2.8]}, "largest_move_of_a_host_atom_Å": 0.2, "the_cell's_moment_μB": 0, "highest_filled_orbital": {"eV": 2.08, "percent_on_the_guest": 72}, "lowest_empty_orbital": {"eV": 3.65, "percent_on_the_guest": 16}}, "-1": {"nearest_atoms_Å": {"S": [2.45, 2.45, 2.78], "Zn": [2.46, 2.67, 2.74, 2.75], "Se": [2.94]}, "largest_move_of_a_host_atom_Å": 1.49, "the_cell's_moment_μB": 3, "moment_on_the_guest_μB": 2.24, "highest_filled_orbital": {"eV": 1.73, "percent_on_the_guest": 55}, "lowest_empty_orbital": {"eV": 2.84, "percent_on_the_guest": 56}}}}, "HSE06": {"moments_and_shares": "Hirshfeld's and Voronoi's, in our DFT code", "by_charge": {"+3": {"nearest_atoms_Å": {"S": [2.58, 2.58, 2.59, 2.59], "Se": [2.68, 2.68], "Zn": [2.73, 2.73, 2.76, 2.76]}, "largest_move_of_a_host_atom_Å": 0.37, "the_cell's_moment_μB": 3, "moment_on_the_guest_μB": 2.31, "highest_filled_orbital": {"eV": -0.43, "percent_on_the_guest": 17}, "lowest_empty_orbital": {"eV": 2.2, "percent_on_the_guest": 58}}, "+2": {"nearest_atoms_Å": {"S": [2.61, 2.64, 2.64, 2.67], "Zn": [2.66, 2.66, 2.72, 2.72], "Se": [2.67, 2.67]}, "largest_move_of_a_host_atom_Å": 0.33, "the_cell's_moment_μB": 2, "moment_on_the_guest_μB": 1.53, "highest_filled_orbital": {"eV": 1.05, "percent_on_the_guest": 60}, "lowest_empty_orbital": {"eV": 2.77, "percent_on_the_guest": 56}}, "+1": {"nearest_atoms_Å": {"Zn": [2.62, 2.63, 2.64, 2.65], "S": [2.63, 2.64, 2.7, 2.7], "Se": [2.71, 2.73]}, "largest_move_of_a_host_atom_Å": 0.27, "the_cell's_moment_μB": 1, "moment_on_the_guest_μB": 0.76, "highest_filled_orbital": {"eV": 1.66, "percent_on_the_guest": 59}, "lowest_empty_orbital": {"eV": 3.3, "percent_on_the_guest": 54}}, "0": {"nearest_atoms_Å": {"Zn": [2.57, 2.58, 2.58, 2.59], "S": [2.7, 2.7, 2.7, 2.71], "Se": [2.77, 2.77]}, "largest_move_of_a_host_atom_Å": 0.2, "the_cell's_moment_μB": 0, "highest_filled_orbital": {"eV": 2.2, "percent_on_the_guest": 58}, "lowest_empty_orbital": {"eV": 4.35, "percent_on_the_guest": 2}}}}, "DD-RSH-CAM": {"moments_and_shares": "Hirshfeld's and Voronoi's, in our DFT code", "by_charge": {"+3": {"nearest_atoms_Å": {"S": [2.56, 2.57, 2.57, 2.58], "Se": [2.67, 2.67], "Zn": [2.75, 2.75, 2.77, 2.77]}, "largest_move_of_a_host_atom_Å": 0.39, "the_cell's_moment_μB": 3, "moment_on_the_guest_μB": 2.39, "highest_filled_orbital": {"eV": -0.47, "percent_on_the_guest": 8}, "lowest_empty_orbital": {"eV": 2.99, "percent_on_the_guest": 56}}, "+2": {"nearest_atoms_Å": {"S": [2.6, 2.62, 2.62, 2.65], "Se": [2.67, 2.67], "Zn": [2.67, 2.68, 2.73, 2.74]}, "largest_move_of_a_host_atom_Å": 0.34, "the_cell's_moment_μB": 2, "moment_on_the_guest_μB": 1.57, "highest_filled_orbital": {"eV": 1.12, "percent_on_the_guest": 62}, "lowest_empty_orbital": {"eV": 3.57, "percent_on_the_guest": 54}}, "+1": {"nearest_atoms_Å": {"S": [2.61, 2.64, 2.68, 2.68], "Zn": [2.61, 2.64, 2.65, 2.67], "Se": [2.69, 2.73]}, "largest_move_of_a_host_atom_Å": 0.29, "the_cell's_moment_μB": 1, "moment_on_the_guest_μB": 0.79, "highest_filled_orbital": {"eV": 1.75, "percent_on_the_guest": 60}, "lowest_empty_orbital": {"eV": 4.13, "percent_on_the_guest": 52}}, "0": {"nearest_atoms_Å": {"Zn": [2.58, 2.58, 2.58, 2.59], "S": [2.68, 2.68, 2.68, 2.69], "Se": [2.76, 2.76]}, "largest_move_of_a_host_atom_Å": 0.21, "the_cell's_moment_μB": 0, "highest_filled_orbital": {"eV": 2.33, "percent_on_the_guest": 59}, "lowest_empty_orbital": {"eV": 5.01, "percent_on_the_guest": 1}}, "-1": {"nearest_atoms_Å": {"S": [2.42, 2.42, 2.76], "Zn": [2.49, 2.75, 2.78, 2.78], "Se": [2.91]}, "largest_move_of_a_host_atom_Å": 1.47, "the_cell's_moment_μB": 3, "moment_on_the_guest_μB": 2.35, "highest_filled_orbital": {"eV": 2.28, "percent_on_the_guest": 43}, "lowest_empty_orbital": {"eV": 4.5, "percent_on_the_guest": 28}}}}}, "structure": {"host": {"relaxed_in": "r²SCAN", "relaxed_by": "our DFT code", "cell": {"a": 5.459}, "sites": [["Zn", "4e", 0.2564, 0.2564, 0.2564], ["Se", "1a", 0, 0, 0], ["S", "3c", 0, 0.5, 0.5]], "starting_structure": "an ordered model of a disordered alloy, made by putting other elements into a structure from the Materials Project or the Crystallography Open Database and relaxing it with the learned potential PET-OMat"}, "defect_in_r²SCAN": {"supercell_vectors_Å": [[-5.459, -5.459, 5.459], [-5.459, 5.459, 5.459], [-5.459, 0.0, -10.918]], "the_16_nearest_atoms_from_the_guest_by_charge_Å": {"+3": [["S", 0.0, -2.61, 0.0], ["S", -0.04, 0.03, -2.61], ["S", 0.04, 0.03, 2.62], ["S", 0.0, 2.62, 0.0], ["Se", 2.7, 0.03, 0.01], ["Se", -2.7, 0.03, -0.01], ["Zn", 1.54, 1.6, -1.59], ["Zn", -1.54, 1.59, 1.59], ["Zn", 1.57, -1.58, 1.6], ["Zn", -1.58, -1.58, -1.59], ["Zn", 1.31, -1.36, -4.06], ["Zn", -1.32, -1.36, 4.06], ["Zn", 1.31, -4.09, -1.39], ["Zn", -1.31, -4.09, 1.39], ["Zn", 1.38, 4.05, 1.44], ["Zn", -1.38, 4.05, -1.43]], "+2": [["S", 0.0, -2.65, 0.0], ["Zn", -1.46, 1.58, 1.56], ["Zn", 1.45, 1.58, -1.56], ["S", -0.04, 0.0, -2.67], ["S", 0.04, 0.0, 2.67], ["Se", 2.69, 0.0, 0.02], ["Se", -2.69, 0.0, -0.02], ["S", 0.0, 2.7, 0.0], ["Zn", 1.51, -1.58, 1.6], ["Zn", -1.51, -1.59, -1.59], ["Zn", 1.31, -1.38, -4.06], ["Zn", -1.32, -1.38, 4.06], ["Zn", -1.3, -4.09, 1.38], ["Zn", 1.3, -4.09, -1.38], ["Zn", -1.36, 4.06, -1.43], ["Zn", 1.36, 4.06, 1.43]], "+1": [["Zn", -1.46, 1.58, 1.49], ["Zn", -1.48, -1.57, -1.49], ["Zn", 1.48, -1.57, 1.5], ["Zn", 1.47, 1.59, -1.5], ["S", -0.03, 0.02, -2.65], ["S", 0.04, 0.01, 2.66], ["Se", 2.74, 0.02, 0.0], ["S", 0.01, 2.74, -0.01], ["S", 0.01, -2.75, 0.0], ["Se", -2.76, 0.02, -0.01], ["Zn", 1.28, -1.37, -4.02], ["Zn", -1.28, -1.38, 4.03], ["Zn", -1.35, 1.42, -4.04], ["Zn", 1.36, 1.43, 4.04], ["Zn", 1.36, 4.06, 1.4], ["Zn", -1.36, 4.06, -1.4]], "0": [["Zn", -1.45, 1.49, 1.49], ["Zn", 1.46, 1.49, -1.5], ["Zn", -1.47, -1.51, -1.48], ["Zn", 1.48, -1.49, 1.51], ["S", -0.02, 0.01, -2.73], ["S", 0.01, 2.73, -0.01], ["S", 0.03, 0.0, 2.73], ["S", 0.01, -2.74, 0.01], ["Se", 2.8, 0.01, 0.01], ["Se", -2.8, 0.0, -0.01], ["Zn", 1.31, -1.38, -4.04], ["Zn", -1.3, -1.39, 4.04], ["Zn", -1.34, 4.03, -1.39], ["Zn", 1.35, 4.03, 1.39], ["Zn", -1.34, 1.41, -4.04], ["Zn", 1.35, 1.41, 4.04]], "-1": [["S", 1.86, 0.5, 1.51], ["S", -1.49, 0.5, -1.88], ["Zn", 0.03, 2.46, -0.04], ["Zn", -1.64, 1.35, 1.62], ["Zn", 0.02, -0.61, 2.67], ["Zn", -2.67, -0.63, -0.06], ["S", -1.26, -2.14, 1.24], ["Se", 1.53, -1.98, -1.54], ["Zn", 3.0, -0.67, -0.13], ["Zn", 0.12, -0.68, -3.02], ["Zn", 0.14, -3.37, -0.14], ["Se", 1.52, 3.6, -1.53], ["S", -1.32, 3.79, 1.32], ["S", -4.0, 0.79, 1.2], ["S", -1.24, 0.81, 3.99], ["Zn", 2.83, 2.03, -2.82]]}}}, "notes": {"on all the methods": ["Charges from +6 to −4 were calculated, in a supercell of 48 atoms whose images lie 9.5 Å apart. There, at one mean-value k-point, away from Γ, VASP relaxed 218 defect structures with PBEsol, and then, with r²SCAN, the best at each charge that the defect held. A relaxation stops, often at its first step in the second functional, once it is predicted to gain under 4 meV more in the first or 8 meV in the second (16 after its first step), and that gain is counted. One that runs out of steps may have up to 50 meV left. The size correction (after Kumagai and Oba) uses a static permittivity of 8.8. Of the structures in PBEsol, 144 began from random places, at charges of +3, +2, +1, 0, −1 and −2. An earlier best structure at each such charge was also relaxed further in PBEsol, towards a tolerance of 0.2 meV. Where PBEsol left other forms near the best there, the lowest few were relaxed in r²SCAN too. Last, twelve in PBEsol began from the best structure of a nearby charge. That stage found no clearly lower state that is counted. Since the first supercell's size can decide between close structures, one more of them, at a charge of +2, was relaxed in r²SCAN in a larger one too. No clearly lower state came of that.", "Only its likeliest places and some random ones were calculated, so a lower one may have been missed.", "A guest that takes a host atom's site, and leaves that atom between the others, can count as this defect too, but the search often misses such forms. The values aren't compared with those of the two as separate defects, which may cost less.", "Only the nearest neighbours are listed, so longer bonds may be left out.", "Every value leaves out spin–orbit coupling, which in r²SCAN narrows the host's gap by 0.05 eV (2%).", "The host was relaxed with its symmetry kept. On a coarser k-mesh that both codes took, VASP's gap with the supercell's PAW files differs from our DFT code's in HSE06 by −0.020 eV (−0.7%), and in DD-RSH-CAM by −0.018 eV (−0.5%).", "DD-RSH-CAM's share of exact exchange comes from the electronic permittivity in r²SCAN, and wasn't made self-consistent. Fitted to the screening in the random-phase approximation on r²SCAN's bands, its inverse range is 1.28 Å⁻¹.", "The search can still miss a lower structure. In 91 settled defects of a random sample, twelve further random starting structures at each charge that they held lowered the least energy at some Fermi level by over 0.1 eV in 11, in r²SCAN's first supercell. The median of those falls was 0.4 eV (17% of the gap), and the largest 1.9 eV. Counting unstable charges too, 27 of 424 states fell by over 0.1 eV. This record's search had one more round than was tested there, and how often that still misses a structure wasn't measured.", "To scale any error here, 0.1 eV is 3.3% of this crystal's gap in HSE06. The tests and other runs of ours that the methods' notes cite mostly used earlier builds of the programs."], "on r²SCAN": ["Aligned by the mean electrostatic potential, HSE06's valence-band top lies 0.42 eV below r²SCAN's, and its conduction-band bottom 0.22 eV above r²SCAN's, whose gap is 2.40 eV with the supercell's settings. Unless it is said below, a deep level stays put while those edges move, so its depth changes by that edge's shift.", "With r²SCAN, VASP also relaxed the states that are stable or nearly so in a larger supercell, of 96 atoms whose images lie 13.4 Å apart, and corrected them likewise. That changed their energies by +0.03 eV at +3, +0.02 eV at +2, −0.02 eV at +1, −0.04 eV at 0 and +0.10 eV at −1. The results include those changes, while the structures and the relaxation that follows a capture are the first cell's. Any other charge takes the change of the nearest one that was repeated. Counting from the valence-band top, the first cell alone gave (+3/+2) at 0.81 eV; (+2/+1) at 1.62 eV; (+1/0) at 2.45 eV; (0/−1) at 2.76 eV. A still larger cell might move (0/−1) by up to as much again, either way.", "At a charge of +3, with three unpaired electrons and 90% of the atoms' spin on one Mo, it has 4 S at 2.61 Å, 2 Se at 2.70 Å and 4 Zn at 2.73 Å. At a charge of +2, with two unpaired electrons and 89% of the atoms' spin on one Mo, it has 4 Zn at 2.65 to 2.71 Å, 4 S at 2.65 to 2.70 Å and 2 Se at 2.69 Å. At a charge of +1, with one unpaired electron and 86% of the atoms' spin on one Mo, it has 4 Zn at 2.63 Å, 4 S at 2.65 to 2.75 Å and 2 Se at 2.75 Å. At a charge of 0, it has 4 Zn at 2.57 Å, 4 S at 2.73 Å and 2 Se at 2.80 Å. At a charge of −1, with three unpaired electrons and 86% of the atoms' spin on one Mo, it has 3 S at 2.45 to 2.78 Å, 4 Zn at 2.46 to 2.75 Å and 1 Se at 2.94 Å, and one Zn atom has moved 1.5 Å towards it.", "At a charge of +1 the defect can capture a hole from the valence-band top, which frees 1.58 eV. The atoms then move, by 2.2 amu^½ Å in mass-weighted distance, and give 0.31 eV to phonons, so the emission peaks at 1.27 eV. Of that relaxation, 0.12 eV is the correction for the cell's size, mostly for the ions' polarisation beyond it. The motion and its forces are only those within the cell. By the forces that set off that motion, the phonons' mean energy is 27 meV, and so the Huang–Rhys factor is 11. That makes the band 0.22 eV wide at half its height in the cold, and 0.31 eV at 300 K. The two states' parabolas cross 1.3 eV up, which is the classical barrier to capture without light. Any error in HSE06's gap passes into these energies. Stiff modes rule the phonons' mean energy, so the Huang–Rhys factor is a lower bound. This isn't the light of a transition within Mo's own d or f shells, which wasn't calculated. In our tests of an earlier version of this method in GaN, emission peaks were 0.15 to 0.9 eV too low, or 4 to 26% of its gap.", "At a charge of −3 and −4 at least one starting structure didn't settle, or moved atoms too far out for this cell, and is left out. Where Mo has a partly filled d or f shell, its levels are less sure, since r²SCAN misplaces such a shell.", "With the Fermi level at the valence-band top, the formation energy is 3.91 eV at a charge of +6, 2.41 eV at +5, 15.81 eV at −3 and 20.30 eV at −4. By these runs those charges are never stable, and in a larger cell the defect may not keep them.", "At a charge of −2, where it isn't stable, the last carriers may be the band's own, which only so small a cell holds near the defect. The size correction reaches 3.9 eV in the first supercell, so the energy at a charge of +4 and +3 is less sure. The level (0/−1) lies inside r²SCAN's own conduction band, and would leave the gap if it moved with that edge to HSE06's. HSE06 often makes so wide a gap too narrow, by a few tenths of an eV or, in the widest, by over 2 eV, so levels may lie further from one edge or both than is given, and one just inside the true gap may be missed. The edges' error also passes into the formation energies of charged states, and of those with a shallow or localised carrier.", "The chemical potentials rest on energies at 0 K in r²SCAN, by our DFT code, of the elements, the host and any competing phases, each relaxed within its symmetry and searched for lower magnetic states in small cells. Those phases were picked from lists of known and predicted crystals by earlier calculations and learned potentials' estimates, so one may have been missed. Unmeasured cells that seem to be only the host with a little of the guest weren't counted."], "on HSE06": ["Our DFT code then relaxed the perfect cell and twelve of the defect's structures in HSE06, on the same lattice. The perfect cell's atoms hardly moved. The valence-band top and the gap of 3.03 eV are HSE06's by our DFT code for the crystal's own cell, whose atoms were relaxed likewise, but on a k-mesh and with its symmetry kept. That hardly changed the gap.", "At each structure's end our DFT code searched for a lower electronic state, with the net spin free. The atoms were held in that search, so it can miss a state that is lower only once they have moved. For the states that count it found none more than 0.03 eV lower.", "With r²SCAN, VASP also relaxed the states that are stable or nearly so in a larger supercell, of 96 atoms whose images lie 13.4 Å apart, and corrected them likewise. That changed their energies by +0.03 eV at +3, +0.02 eV at +2, −0.02 eV at +1, −0.04 eV at 0 and +0.10 eV at −1. HSE06 wasn't run in that cell, and its energies at those charges are given the same changes. A still larger cell might move a level by up to as much again, either way. Any other charge takes the change of the nearest one that was repeated.", "As the Fermi level rises through the gap, the defect's charge goes from +3 to +2, then +1, then 0. (+3/+2) lies 0.73 eV above the valence-band top and 2.30 eV below the conduction-band bottom. (+2/+1) lies 1.63 eV above the valence-band top and 1.41 eV below the conduction-band bottom. (+1/0) lies 2.55 eV above the valence-band top and 0.49 eV below the conduction-band bottom. No negative state was found to be stable in the gap (though the crossing (0/−1) lies only 0.09 eV inside the conduction band).", "Counting from the valence-band top, the study from r²SCAN's energies, in the same gap, has (+3/+2) at 0.80 eV; (+2/+1) at 1.58 eV; (+1/0) at 2.43 eV; (0/−1) at 2.91 eV.", "At a charge of +3, with three unpaired electrons and 77% of the atoms' spin on one Mo, it has 4 S at 2.58 Å, 2 Se at 2.68 Å and 4 Zn at 2.74 Å. At a charge of +2, with two unpaired electrons and 76% of the atoms' spin on one Mo, it has 4 S at 2.61 to 2.67 Å, 4 Zn at 2.66 to 2.72 Å and 2 Se at 2.67 Å. At a charge of +1, with one unpaired electron and 74% of the atoms' spin on one Mo, it has 4 Zn at 2.62 to 2.65 Å, 4 S at 2.63 to 2.70 Å and 2 Se at 2.72 Å. At a charge of 0, it has 4 Zn at 2.58 Å, 4 S at 2.70 Å and 2 Se at 2.77 Å.", "The defect's own relaxation in HSE06 gained 0.02 eV at +6, 0.02 eV at +5, 0.04 eV at +4, 0.03 eV at +3, 0.03 eV at +2, 0.03 eV at +1, 0.02 eV at 0, 0.02 eV at −1, 0.02 eV at −2, 0.03 eV at −3 and 0.03 eV at −4.", "At a charge of +1 the defect can capture a hole from the valence-band top, which frees 1.63 eV. The atoms then move, by 2.1 amu^½ Å in mass-weighted distance, and give 0.30 eV to phonons, so the emission peaks at 1.33 eV. Of that relaxation, 0.13 eV is the correction for the cell's size, mostly for the ions' polarisation beyond it. The motion and its forces are only those within the cell. By the forces that set off that motion, the phonons' mean energy is 28 meV, and so the Huang–Rhys factor is 11. That makes the band 0.21 eV wide at half its height in the cold, and 0.31 eV at 300 K. The two states' parabolas cross 1.5 eV up, which is the classical barrier to capture without light. Any error in HSE06's gap passes into these energies. Stiff modes rule the phonons' mean energy, so the Huang–Rhys factor is a lower bound. This isn't the light of a transition within Mo's own d or f shells, which wasn't calculated. This hybrid's light, as it's calculated here, wasn't checked against measurement.", "At a charge of −3 and −4 at least one starting structure didn't settle, or moved atoms too far out for this cell, and is left out. Where Mo has a partly filled d or f shell, its levels are less sure, since its starting structures and spins come from semilocal functionals, and a hybrid too can misplace such a shell.", "HSE06 often makes so wide a gap too narrow, by a few tenths of an eV or, in the widest, by over 2 eV, so levels may lie further from one edge or both than is given, and one just inside the true gap may be missed."], "on DD-RSH-CAM": ["Our DFT code then relaxed the perfect cell and twelve of the defect's structures in DD-RSH-CAM, on the same lattice. The perfect cell's atoms hardly moved. The valence-band top and the gap of 3.71 eV are DD-RSH-CAM's by our DFT code for the crystal's own cell, whose atoms were relaxed likewise, but on a k-mesh and with its symmetry kept. That widened the gap by 0.01 eV. DD-RSH-CAM's share of exact exchange falls from 100% at short range to 18% at long range, which is the inverse of the crystal's electronic permittivity, and is half way between at 0.4 Å.", "At each structure's end our DFT code searched for a lower electronic state, with the net spin free. The atoms were held in that search, so it can miss a state that is lower only once they have moved. For the states that count it found none more than 0.03 eV lower.", "With r²SCAN, VASP also relaxed the states that are stable or nearly so in a larger supercell, of 96 atoms whose images lie 13.4 Å apart, and corrected them likewise. That changed their energies by +0.03 eV at +3, +0.02 eV at +2, −0.02 eV at +1, −0.04 eV at 0 and +0.10 eV at −1. DD-RSH-CAM wasn't run in that cell, and its energies at those charges are given the same changes. A still larger cell might move a level by up to as much again, either way. Any other charge takes the change of the nearest one that was repeated.", "As the Fermi level rises through the gap, the defect's charge goes from +3 to +2, then +1, then 0, then −1. (+3/+2) lies 1.17 eV above the valence-band top and 2.53 eV below the conduction-band bottom. (+2/+1) lies 2.10 eV above the valence-band top and 1.61 eV below the conduction-band bottom. (+1/0) lies 3.06 eV above the valence-band top and 0.65 eV below the conduction-band bottom. (0/−1) lies 3.69 eV above the valence-band top and 0.01 eV below the conduction-band bottom.", "Counting from the valence-band top, the study from r²SCAN's energies, in HSE06's gap of 3.0 eV, has (+3/+2) at 0.80 eV; (+2/+1) at 1.58 eV; (+1/0) at 2.43 eV; (0/−1) at 2.91 eV. That puts (+3/+2) 2.24 eV, (+2/+1) 1.45 eV, (+1/0) 0.60 eV and (0/−1) 0.13 eV below HSE06's conduction-band bottom.", "At a charge of +3, with three unpaired electrons and 79% of the atoms' spin on one Mo, it has 4 S at 2.57 Å, 2 Se at 2.67 Å and 4 Zn at 2.75 to 2.77 Å. At a charge of +2, with two unpaired electrons and 79% of the atoms' spin on one Mo, it has 4 S at 2.60 to 2.65 Å, 4 Zn at 2.67 to 2.74 Å and 2 Se at 2.67 Å. At a charge of +1, with one unpaired electron and 78% of the atoms' spin on one Mo, it has 4 Zn at 2.61 to 2.67 Å, 4 S at 2.61 to 2.68 Å and 2 Se at 2.69 to 2.73 Å. At a charge of 0, it has 4 Zn at 2.58 Å, 4 S at 2.68 Å and 2 Se at 2.76 Å. At a charge of −1, with three unpaired electrons and 75% of the atoms' spin on one Mo, it has 3 S at 2.42 to 2.76 Å, 4 Zn at 2.49 to 2.78 Å and 1 Se at 2.91 Å, and one Zn atom has moved 1.5 Å towards it.", "The defect's own relaxation in DD-RSH-CAM gained 0.06 eV at +6, 0.06 eV at +5, 0.10 eV at +4, 0.07 eV at +3, 0.06 eV at +2, 0.07 eV at +1, 0.05 eV at 0, 0.05 eV at −1, 0.05 eV at −2, 0.09 eV at −3 and 0.08 eV at −4.", "At a charge of +1 the defect can capture a hole from the valence-band top, which frees 2.10 eV. The atoms then move, by 2.1 amu^½ Å in mass-weighted distance, and give 0.31 eV to phonons, so the emission peaks at 1.78 eV. Of that relaxation, 0.13 eV is the correction for the cell's size, mostly for the ions' polarisation beyond it. The motion and its forces are only those within the cell. By the forces that set off that motion, the phonons' mean energy is 29 meV, and so the Huang–Rhys factor is 11. That makes the band 0.22 eV wide at half its height in the cold, and 0.31 eV at 300 K. The two states' parabolas cross 2.6 eV up, which is the classical barrier to capture without light. Any error in DD-RSH-CAM's gap passes into these energies. Stiff modes rule the phonons' mean energy, so the Huang–Rhys factor is a lower bound. This isn't the light of a transition within Mo's own d or f shells, which wasn't calculated. This hybrid's light, as it's calculated here, wasn't checked against measurement.", "At a charge of −3 and −4 at least one starting structure didn't settle, or moved atoms too far out for this cell, and is left out. Where Mo has a partly filled d or f shell, its levels are less sure, since its starting structures and spins come from semilocal functionals, and a hybrid too can misplace such a shell.", "The level (0/−1) lies so near the conduction-band bottom that the charge −1 may not be stable."]}, "run_times": ["HSE06 single point, with a search for lower states, in our DFT code, 2 runs (48 to 49 atoms): 111 to 356 s each on 8 vCPUs (AMD EPYC).", "HSE06 relaxation, with a search for lower states, in our DFT code, 13 runs (48 to 49 atoms): 55 to 714 s each on 8 vCPUs (AMD EPYC, Intel Xeon).", "HSE06 band edges of the host in our DFT code (8 atoms): 5 s on 16 vCPUs (AMD EPYC).", "HSE06 relaxation of the host's own cell in our DFT code (8 atoms): 12 s on 8 vCPUs (AMD EPYC).", "HSE06 band edges of the host in our DFT code (8 atoms): 9 s on 8 vCPUs (AMD EPYC).", "DD-RSH-CAM single point, with a search for lower states, in our DFT code, 2 runs (48 to 49 atoms): 128 to 686 s each on 8 vCPUs (AMD EPYC, Intel Xeon).", "DD-RSH-CAM relaxation, with a search for lower states, in our DFT code, 13 runs (48 to 49 atoms): 63 to 2,288 s each on 8 vCPUs (AMD EPYC, Intel Xeon).", "DD-RSH-CAM band edges of the host in our DFT code (8 atoms): 8 s on 16 vCPUs (AMD EPYC).", "DD-RSH-CAM relaxation of the host's own cell in our DFT code (8 atoms): 11 s on 8 vCPUs (AMD EPYC).", "DD-RSH-CAM band edges of the host in our DFT code (8 atoms): 12 s on 8 vCPUs (AMD EPYC).", "HSE06 single point of a reference in our DFT code (1 atoms): 11 s on 8 vCPUs (AMD EPYC).", "r²SCAN single point, with a search for lower states, in our DFT code, 6 runs (48 to 49 atoms): 29 to 239 s each on 8 vCPUs (AMD EPYC, Intel Xeon).", "r²SCAN single point of a reference in our DFT code (1 atoms): 4 s on 8 vCPUs (AMD EPYC).", "G₀W₀ of the host in our DFT code (8 atoms): 8 s on 16 vCPUs (AMD EPYC).", "G₀W₀ of a doped supercell in our DFT code (49 atoms): 43 s on 16 vCPUs (AMD EPYC)."]}